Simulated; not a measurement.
{"formula": "Rh2Pt9Au", "space_group": "P4/mmm", "property": "plasma frequency and Fermi velocity", "method": {"name": "r²SCAN", "program": "The DFT code and BoltzTraP2 26.3.1", "known_error": "In our tests on 28 metals, its plasma frequencies missed the measured ones by 13% in the median and were mostly too high, most of all in the magnets Fe and FeSn, at 1.7 and 2.6 times the measured."}, "notes": ["BoltzTraP2 interpolated the bands from 13311 irreducible k-points. The sums over the Fermi surface are at 300 K, without spin–orbit coupling. The plasma frequency is Drude's, unscreened. All electrons are taken to have one mean free path λ, which isn't calculated. Correlations that make electrons heavier are left out.", "These are the figures of the magnetic order that is given, and can change much with that order.", "The remaining notes are on the crystal's structure and ground state.", "The magnetic orders were compared without spin–orbit coupling, which is strong on Rh, and can change which is lowest.", "r²SCAN can give a metal moments that are too large, or that the real one lacks, and can choose the wrong order."], "values": {"plasma_frequency_eV": 6.07, "rms_fermi_velocity_1e5_m_per_s": 4.32, "resistivity_times_mean_free_path_1e-16_ohm_m2": 6.98, "lowest_plasma_frequency_eV": 5.64, "highest_plasma_frequency_eV": 6.27, "resistivity_times_mean_free_path_along_best_axis_1e-16_ohm_m2": 6.58, "resistivity_times_mean_free_path_along_worst_axis_1e-16_ohm_m2": 7.96, "spin_polarisation_of_current_percent": 17}, "structure": {"cell": {"a": 3.934, "c": 11.857}, "sites": [["Rh", "2g", 0, 0, 0.3341], ["Pt", "1c", 0.5, 0.5, 0], ["Pt", "2e", 0, 0.5, 0.5], ["Pt", "2h", 0.5, 0.5, 0.3364], ["Pt", "4i", 0, 0.5, 0.1725], ["Au", "1a", 0, 0, 0]], "relaxed_in": "r²SCAN", "starting_structure": "a calculated one from the Alexandria database"}, "ground_state": {"method": "r²SCAN", "program": "dft", "energy_above_hull_meV_per_atom": 28, "magnetic_order": "ferromagnetic"}, "notes_on_the_results": {"notes": ["The plasma frequency is 6.27 eV in the ab plane and 5.64 along c, with a root mean square of 6.07.", "The resistivity times λ is 6.58 × 10⁻¹⁶ Ω m² in the ab plane and 7.96 along c, with a harmonic mean of 6.98.", "The mean plasma frequency is 4.64 eV for the majority spin and 3.92 eV for the minority spin, which add in squares. In these sums the two spins have 0.41 and 0.75 states per eV and atom, with root-mean-square velocities of 5.56 and 3.46 × 10⁵ m/s. With one relaxation time, the current's spin polarisation is 17%, in favour of the majority spin.", "The remaining notes are on the crystal's structure and ground state.", "Spin–orbit coupling takes the ground state's largest spin moment from 1.17 to 0.77 μB."]}, "run_times": {"this_property": ["r²SCAN single point with band energies, 70 runs (12 atoms, 486 k-points, spin-polarised): from 15 s (bands at 56 k-points) to 2.5 min (bands at 343 k-points) on 16 vCPUs, summing to 55 min.", "BoltzTraP2, band interpolation and Boltzmann transport, 5 runs (12 atoms): from 18 s (29 bands, 56 irreducible k-points) to 53 s (32 bands, 1,800 irreducible k-points) on 4 vCPUs (AMD EPYC), summing to 2.5 min.", "BoltzTraP2, band interpolation and Boltzmann transport, 2 runs (12 atoms, 32 bands): 2.7 min (4,800 irreducible k-points) and 15 min (13,311 irreducible k-points) on 32 vCPUs.", "Together these used 24 vCPU-hours."]}}